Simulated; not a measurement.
{"what": "the Zn 2p XPS line, atom by atom", "series": ["the Zn 2p line in this stack, by the atom's bonds and depth, with typical atoms of the commonest and the most unlike bondings", "the core lines of amorphous Al₂O₃ on amorphous InGaZnO₄ and of stacks made from the same glass, by the channel's share of In among In and Ga"], "stack": "amorphous Al₂O₃ on amorphous InGa₃Zn₂O₈", "model": "The clean cell has 270 atoms and is 11.0 × 11.0 Å in the plane. It repeats 14 Å of amorphous InGa₃Zn₂O₈ and 11 Å of amorphous Al₂O₃, with no vacuum. The periodic stack has 14 Å of amorphous InGa₃Zn₂O₈ and 11 Å of amorphous Al₂O₃, with two abrupt interfaces and no hydrogen. Both glasses were melted and quenched together, with walls to keep their cations from mixing, on the learned potential NEP89, and then annealed on the learned potential PET-MAD, while a restraint kept the layers from polarising along the normal. This one was chosen from 8 that r²SCAN relaxed, by their energies, gaps, built-in fields and odd coordinations. It was quenched as InGaZnO₄, and Ga then replaced half of the In, evenly in depth and on the sites with fewer neighbours. r²SCAN aged it by keeping whichever of 1022 local disturbances lowered it, and relaxed its atoms and its period at a fixed area. The glass rearranged on that replacement, with atoms moving by up to 2.2 Å, so a site may have other neighbours than in the InGaZnO₄ stack. It is one model of many possible local structures.", "method": "XPS binding energies by ΔSCF in VASP 6.6.1, with plane waves to 420 eV and PAW potentials, in the screened hybrid HSE06, the meta-GGA r²SCAN and the GGA PBEsol, each self-consistent. A binding energy is the total energy with one core electron taken from one atom, less the ground state's, with the atoms held. The valence electrons relax about the hole. The hole is spherical and has no spin, and the other core electrons are frozen, so there are no multiplets, spin–orbit splittings, satellites or widths. The structures were relaxed beforehand in our DFT code's HSE06. The runs have the one k-point (¼, ¼, ¼). The electron leaves the cell, and the hole's periodic images are removed by this study's own solution of Komsa and Pasquarello's model, with the layers' calculated optical permittivities. That leaves a lone hole at its nearest interface, with the thick layer on each side going on for ever, and with any layer of under 8.5 Å between them as it is. No layer has free carriers. The PAW files are Al_GW, Ga_d, In_d, O and Zn. VASP's warning from BRMIX comes once, as a charged cell's run starts from neutral atoms' densities, and is harmless there. Where mixing didn't settle, a run went on by direct minimisation, and any error from FEXCP is that first try's.", "known_errors": "Against measurements, this study's HSE06 values (r²SCAN's at metals) were off on average by 0.32 eV (28.4%) in 55 shifts of atoms at interfaces or defects (with the right sign in 50 of the 51 of 0.3 eV or more), 0.33 eV (12.1%) in 16 shifts between layers (with the right sign in 16 of the 16 of 0.3 eV or more) and 0.42 eV (42% of a typical shift of 1 eV) in 38 lines counted from another element's or from a metal's Fermi level. Our marks are 25% with nine right signs in ten for each of the first two groups, and 0.5 eV for the third. By those, the first misses. Without GeO₂'s values, whose miss led us to change Ge's PAW file, the first group was 0.29 eV (26.6%) off, and the first misses. 49 more measured values have no calculated one. A measured peak's assignment to a bonding is itself often inferred, and some were measured on another shell, as Ga's and Ge's 3d. As a test of the frozen core, HSE06's shifts between gas molecules were set against all-electron ΔSCF in PySCF: Zn 2p was, on average over 2 shifts, 0.07 eV (5%) too small. In r²SCAN, a cell of twice the area moved six shifts in three clean stacks by up to 0.04 eV (4% of a shift of 1 eV), and a 4 × 4 mesh of k-points by up to 0.01. A shift between two layers includes this model's interface dipole. Its error can only be judged from the band offsets, which have the functional's own error too.", "conventions": "A shift is positive where the binding energy is higher, and counts from a layer's mean line in the clean stack: Zn 2p from that of the amorphous InGa₃Zn₂O₈. A mean line is that of the layer's regular inner atoms, with their mean initial state and the mean screening of up to three of them. A shift's initial-state part is that of the core's Kohn–Sham level in the ground state, and its final-state part is the rest, which comes from how the hole is screened. Where both layers have an element, each atom's shift counts from the layer in which it lies. No shift between the two layers is given, since this model's interface dipole is probably far from a real stack's. Each binding energy is calculated as a difference from the same line in a gas, and put on an absolute scale by the measured Zn 2p₃/₂ at 1029.1 eV in Zn (as given in J. Chem. Phys., 68, 696, 1978). A shift uses no measured value. The valence edge of amorphous InGa₃Zn₂O₈ is its bulk's, at the layer's middle in the clean stack, in each functional's own bands, and a crystal's includes spin–orbit coupling. Its distance from this cell's last filled level is our DFT code's, with r²SCAN's for PBEsol. A measurement from the Fermi level is higher by that level's height over the edge. An IAO charge is an atom's charge in our DFT code's intrinsic atomic orbitals, in HSE06, without the hole. Atoms keep their numbers in the clean stack. A depth counts from the plane that divides two layers, which an interface's own atoms can lie on either side of. Interface 1 is amorphous InGa₃Zn₂O₈ under amorphous Al₂O₃. Interface 2 is amorphous InGa₃Zn₂O₈ over amorphous Al₂O₃.", "mean_lines": [{"line": "Zn 2p", "layer": "amorphous InGa₃Zn₂O₈", "inner_atoms": 12, "of_which_a_hole_counts_in_the_mean": 3, "shift_eV": "the zero", "Zn 2p₃/₂ binding energy from the valence edge of amorphous InGa₃Zn₂O₈, eV": {"HSE06": 1019.13, "r²SCAN": 1019.85, "PBEsol": 1019.98}, "standard_deviation_of_their_initial_state_shifts_in_PBEsol_eV": 0.38, "slope_of_the_layer's_initial_state_shifts_along_z_in_PBEsol_eV_per_nm": 0.11, "part of the line that is screening by the other layers, in the continuum model, eV": 0.04}], "atoms_with_a_hole": [{"atom": "Zn60", "place": "6.2 Å into the amorphous InGa₃Zn₂O₈ from interface 1", "bonds_angstrom": {"O68": 1.92, "O140": 1.976, "O129": 1.995}, "bond_angles_degrees": [105, 115, 138], "iao_charge": 1.51, "Zn 2p shift, eV": {"HSE06": 0.75, "r²SCAN": 0.72, "PBEsol": 0.65}, "parts_of_PBEsol's_shift_eV": {"initial_state": 0.63, "final_state": 0.02}}, {"atom": "Zn56", "place": "4.7 Å into the amorphous InGa₃Zn₂O₈ from interface 1", "bonds_angstrom": {"O237": 1.911, "O75": 2.019, "O90": 2.039, "O206": 2.12}, "iao_charge": 1.53, "Zn 2p shift, eV": {"HSE06": -0.37, "r²SCAN": -0.35, "PBEsol": -0.33}, "parts_of_PBEsol's_shift_eV": {"initial_state": -0.37, "final_state": 0.04}}, {"atom": "Zn53", "place": "3.6 Å into the amorphous InGa₃Zn₂O₈ from interface 1", "bonds_angstrom": {"O74": 1.904, "O218": 1.984, "O129": 2.037, "O81": 2.108, "O253": 2.117}, "iao_charge": 1.52, "Zn 2p shift, eV": {"HSE06": 0.05, "r²SCAN": 0.05, "PBEsol": 0.06}, "parts_of_PBEsol's_shift_eV": {"initial_state": 0.05, "final_state": 0.01}}, {"atom": "Zn51", "place": "1.7 Å into the amorphous InGa₃Zn₂O₈ from interface 2", "bonds_angstrom": {"O198": 1.922, "O88": 1.933, "O128": 1.95, "O252": 2.06}, "iao_charge": 1.52, "Zn 2p shift, eV": {"HSE06": -0.18, "r²SCAN": -0.16, "PBEsol": -0.14}, "parts_of_PBEsol's_shift_eV": {"initial_state": -0.07, "final_state": -0.07}}, {"atom": "Zn45", "place": "3.3 Å into the amorphous InGa₃Zn₂O₈ from interface 2", "bonds_angstrom": {"O247": 1.874, "O128": 1.891, "O131": 1.977}, "bond_angles_degrees": [98, 110, 148], "iao_charge": 1.48, "Zn 2p shift, eV": {"HSE06": 0.01, "r²SCAN": 0.03, "PBEsol": 0.0}, "parts_of_PBEsol's_shift_eV": {"initial_state": 0.2, "final_state": -0.2}}, {"atom": "Zn58", "place": "3.9 Å into the amorphous InGa₃Zn₂O₈ from interface 2", "bonds_angstrom": {"O121": 1.9, "O227": 1.942, "O238": 2.041, "O243": 2.076}, "iao_charge": 1.52, "Zn 2p shift, eV": {"HSE06": 0.45, "r²SCAN": 0.44, "PBEsol": 0.41}, "parts_of_PBEsol's_shift_eV": {"initial_state": 0.46, "final_state": -0.05}}, {"atom": "Zn52", "place": "5.1 Å into the amorphous InGa₃Zn₂O₈ from interface 2", "bonds_angstrom": {"O68": 1.884, "O126": 1.901, "O91": 1.967, "O63": 2.019}, "iao_charge": 1.51, "Zn 2p shift, eV": {"HSE06": 0.05, "r²SCAN": 0.03, "PBEsol": 0.07}, "parts_of_PBEsol's_shift_eV": {"initial_state": 0.16, "final_state": -0.09}}], "agreement_of_the_functionals_on_those_shifts": {"margin": 0.1, "all methods": {"on_each_atom's_sign": {"agree": 4, "disagree": 0, "too_close_to_tell": 3}, "on_each_pair's_order": {"agree": 18, "disagree": 0, "too_close_to_tell": 3}}, "r²SCAN against HSE06": {"on_each_atom's_sign": {"agree": 4, "disagree": 0, "too_close_to_tell": 3}, "on_each_pair's_order": {"agree": 18, "disagree": 0, "too_close_to_tell": 3}, "mean_difference": 0.0, "mean_absolute_difference_as_percent_of_the_mean_size": 6.5, "mean_absolute_difference_in_changes_between_atoms_as_percent_of_their_mean_size": 5.6}, "PBEsol against HSE06": {"on_each_atom's_sign": {"agree": 4, "disagree": 0, "too_close_to_tell": 3}, "on_each_pair's_order": {"agree": 18, "disagree": 0, "too_close_to_tell": 3}, "mean_difference": -0.00571, "mean_absolute_difference_as_percent_of_the_mean_size": 14.0, "mean_absolute_difference_in_changes_between_atoms_as_percent_of_their_mean_size": 13.1}}, "PBEsol's initial-state shifts of all the Zn atoms, with no hole": [{"layer": "amorphous InGa₃Zn₂O₈", "bonded_to": "three O", "atoms": 2, "mean_eV": 0.41, "range_eV": [0.2, 0.63]}, {"layer": "amorphous InGa₃Zn₂O₈", "bonded_to": "four O", "atoms": 17, "mean_eV": -0.05, "range_eV": [-0.69, 0.47]}, {"layer": "amorphous InGa₃Zn₂O₈", "bonded_to": "five O", "atoms": 1, "mean_eV": 0.05}], "median minutes for one hole on 32 CPUs, with each functional starting from the last one's orbitals": {"PBEsol": 10.4, "r²SCAN": 5.6, "HSE06": 65.4}, "run_times": ["single points of the ground state in VASP, in PBEsol, then r²SCAN, then HSE06 (270 atoms): 6,343 s on 32 vCPUs (AMD EPYC).", "single points with a core hole in VASP, in PBEsol, then r²SCAN, then HSE06, 7 runs (270 atoms): 3,484 to 7,929 s each on 32 vCPUs (AMD EPYC, Intel Xeon)."]}